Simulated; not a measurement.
{"formula": "WFe5Pt6", "space_group": "Cmmm", "property": "Bader charges", "method": {"name": "r²SCAN, with Bader's analysis of the density", "program": "our DFT code", "known_error": "In our tests on over 100 crystals, our DFT code's and VASP's mean charges of an element differed by 0.01 e in the median, and by about 0.3 e at most, in perchlorates, where our DFT code's match a calculation with all the electrons."}, "notes": ["A Bader charge is not an oxidation state: in a salt it's usually smaller, and in an alloy it also counts how the atoms share the space.", "Our own script averages the atoms' charges, and gives any maximum of the density on a bond between two like atoms of a non-metal or metalloid to those atoms.", "Electrons between the atoms, as in an electride, count as an atom's unless the density has a maximum there.", "The values leave out spin–orbit coupling.", "The remaining notes are on the crystal's structure and ground state.", "r²SCAN puts the magnetic metals Cr, Fe and Co too low in energy beside many of their compounds, so one that has been made can seem unstable, most of all where that element is among its competing phases.", "r²SCAN can give a metal moments that are too large, or that the real one lacks, and can choose the wrong order."], "values": {"mean_charges_e": {"W": 1.14, "Fe": 0.71, "Pt": -0.79}, "mean_basin_volumes_Å3": {"W": 13.1, "Fe": 10.2, "Pt": 17.5}}, "structure": {"cell": {"a": 3.847, "b": 11.558, "c": 7.62}, "sites": [["W", "2a", 0, 0, 0], ["Fe", "2d", 0, 0, 0.5], ["Fe", "4i", 0, 0.3336, 0], ["Fe", "4j", 0, 0.3347, 0.5], ["Pt", "4l", 0, 0.5, 0.2481], ["Pt", "8n", 0, 0.167, 0.2504]], "relaxed_in": "r²SCAN", "starting_structure": "a calculated one from the Alexandria database"}, "ground_state": {"method": "r²SCAN", "program": "our DFT code", "energy_above_hull_meV_per_atom": 27, "magnetic_order": "ferrimagnetic"}, "run_times": {"this_property": ["Our DFT code, r²SCAN single point with Bader charges (12 atoms, 600 k-points, spin-polarised): 97 s on 16 vCPUs (AMD EPYC)."]}}